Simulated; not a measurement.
{"film": "amorphous In–Ga–Zn oxide (In:Ga:Zn = 3:1:2)", "defect": "one added H", "method": "Plane-wave PAW DFT in VASP 6.6.1, with the potentials In_d, Ga_d_GW, Zn, O and H, at 450 eV, in a periodic amorphous cell of about 72 metal atoms, made self-consistent at the one k-point (¼, ¼, ¼). Each run begins with a rough one in PBEsol, which in a charged cell gives a BRMIX warning, as it starts from neutral atoms. Every run is a single point at a structure that r²SCAN relaxed in our DFT code, in a cell that a learned potential had quenched. A defect's structure is a minimum from a search about one site. It needn't be the lowest there, nor its charge the stable one. The cell has one defect for about 100 O, and a uniform background cancels any charge. Its O are matched to the perfect film's by the least movement, which also names any vacant site, and a distance from the defect is from the nearest of that site and its H. r²SCAN and LAK are meta-GGAs, and HSE06 is a screened hybrid. A shift is a core electron's binding energy, as XPS sees it, less its element's mean in the perfect cell. An initial-state shift has no hole, and is that of the depth of r²SCAN's 1s level, for the metals too. A shift with the hole comes from the cost in total energy of taking an electron from one atom's O 1s, In 3d, Ga 2p or Zn 2p shell and out of the cell, while the valence electrons relax, without spin, and the atoms and the other core electrons are held. That cost less the 1s level's depth is set against its mean over eight O, or two atoms of that metal, drawn at random from the perfect cell, and the difference is added to the initial-state shift. A defect's cell is aligned with the perfect one on the levels of the half of the atoms that lie furthest from the defect. The atoms described are any hydroxyl's O, the nearest metal to any H on metal and, where electrons are trapped, the nearby metal or pair of metals whose spheres gain most s electrons in r²SCAN. Beside an H, those must also match the metals that hold the electrons in our DFT code. If that leaves no O or no metal, the most changed one is added, which is that within 4 Å whose 1s level the defect moves most, up or down. In, Ga and Zn count as bonded to O within 2.65, 2.35 and 2.5 Å, and to H within 2.45, 2.2 and 2.25, and H to O within 1.3.", "film's_making": "The film is modelled by 7 cubic, periodic and stoichiometric cells of 168 atoms, with no surface and no hydrogen of their own. A learned potential cooled each from a melt, at 10 K/ps from 1,900 to 700 K, at no pressure. 1 more of this film's cells was dropped for beginning to crystallise. r²SCAN relaxed the cells to zero pressure, though a cube keeps a shear stress of about 1 GPa, and aged them: it put a vacancy (neutral, and +2) or a proton at each O, or a hydride beside each metal atom, relaxed, undid that and relaxed again, and kept any form that was over 0.04 eV lower with no O–O or metal–metal bond. A wider search can still find lower ones. A sputtered or ALD film isn't made so, and its structure may differ.", "known_errors": "An initial-state shift can have the wrong sign beside a defect: in our first 450 or so defects, r²SCAN's hole added 0.4 to 1.0 eV at a hydroxyl, and took 0.3 to 1.0 eV from a metal with trapped electrons, 0.2 ± 0.1 from a hydride's metal and 0.1 ± 0.2 from an O beside a vacancy. Beside a charged defect that was alone, with no free carriers, the shifts would be roughly 0.2 eV higher for each positive charge and lower for each negative one, which can be 100% of them, and that isn't added. The few drawn atoms leave the zero of the shifts with a hole unsure by about 0.04 eV, or 8% of a shift of 0.5 eV. In five defects' cells, a cutoff of 600 eV or four k-points moved r²SCAN's shifts by at most 0.01 eV, or 2% of their mean size. Between gases, such shifts were within about 5% of those of PySCF with all electrons, though each metal had only two or three gases. No larger cell was tried, and no second code has repeated a film.", "lab_check": "Against hydroxyls' measured O 1s shifts in eight crystalline hydroxides and oxyhydroxides, r²SCAN's were 14% (0.16 eV) off on average, mostly too small, which passes our bar of 25%. LAK's and HSE06's were 12% off. In amorphous InGaZnO₄, ZnGa₂O₄ and ZnAl₂O₄, seven separations of O 1s from a metal's line, less the same in that metal's own oxide, were 92% (0.23 eV) off in r²SCAN, which misses that bar, though the sources themselves scatter by 0.1 to 0.3 eV. The shifts of metal–metal bonds in GaSe and InSe had the right sign and were 33% too small, but are too few for a test. No shift at a vacancy or a hydride was checked.", "series": "XPS shifts: added H atoms in amorphous In–Ga–Zn oxide (In:Ga:Zn = 3:1:2)", "cell": {"name": "cell 2, site 148", "atoms_with_no_defect": "In36 Ga12 Zn24 O96", "side_Å": 12.87, "film's_density_g/cm³": 6.19}, "charge": "−1", "hydrogen_is": "H on metal", "atoms_within_4_Å_of_the_defect_or_described_below,_by_their_numbers_in_this_cell,_xyz_in_Å": "H 168: 0.00 0.00 0.00; In 19: -0.44 -1.68 0.39; Zn 69: -0.45 1.00 -1.46; O 160: 1.38 0.60 -1.94; O 107: -2.00 1.41 -0.24; O 110: 0.87 -1.55 2.10; O 115: -0.93 0.91 2.45; In 25: -0.73 2.51 1.03; Zn 61: 2.47 -0.87 -1.04; O 148: 1.18 -2.43 -0.98; Zn 66: -2.81 0.27 1.07; O 116: 0.22 2.89 -0.90; O 120: -1.73 -2.06 -1.43; O 104: -2.45 -1.68 1.30; O 82: 2.26 2.20 0.76; O 97: -1.78 0.71 -2.92; In 23: 0.79 0.04 3.41; O 161: 3.40 -0.77 0.72; In 28: 2.35 2.48 -1.40; O 164: -0.59 -3.81 0.62", "about_this_form": ["This form came from a search for H on metal, which usually isn't the lowest at this charge: in r²SCAN a hydroxyl beside a metal–metal bond is often lower.", "The film doesn't go back once this defect is undone, so its changes include a lasting rearrangement."], "atoms": [{"line": "O 1s of atom 82", "is": "the most changed O within 4 Å", "neighbours_(and_how_many_O_each_metal_has)": "In at 2.10 Å (6 O), In at 2.14 Å (6 O), In at 2.18 Å (6 O)", "from_the_defect_Å": 3.24, "in_the_perfect_film": "In at 2.18 Å (6 O), In at 2.19 Å (6 O), In at 2.27 Å (6 O), In at 2.32 Å (5 O)", "moved_from_there_Å": 0.16, "initial-state_shift_in_r²SCAN_eV": -0.59, "of_which_the_change_from_the_perfect_film_eV": -0.47, "shift_with_the_hole_eV": {"r²SCAN": -0.77, "LAK": -0.75, "HSE06": -0.77}}, {"line": "In 3d of atom 19", "is": "the nearest metal to an H on metal", "neighbours": "O at 2.15, 2.16, 2.20, 2.26 and 2.27 Å; H at 1.78 Å; nearest metal Ga at 3.13 Å", "from_the_defect_Å": 1.78, "in_the_perfect_film": "O at 2.12, 2.16, 2.17, 2.18, 2.24 and 2.26 Å; nearest metal Zn at 2.99 Å", "moved_from_there_Å": 0.1, "initial-state_shift_in_r²SCAN_eV": -0.07, "of_which_the_change_from_the_perfect_film_eV": 0.06, "shift_with_the_hole_eV": {"r²SCAN": -0.19, "LAK": -0.2, "HSE06": -0.21}}], "other_atoms_within_4_Å": {"columns": "the atom (and its neighbours), its distance from the defect in Å, its initial-state shift in r²SCAN, and the change in that from the perfect film, in eV", "rows": ["Zn 69 (4 O and 1 H, was 4 O) 1.82 0.15 0.26", "O 160 (In2Zn2) 2.46 -0.06 0.07", "O 107 (In2Zn2) 2.46 -0.32 -0.27", "O 110 (In3) 2.75 -0.44 0.02", "O 115 (In3Zn) 2.78 0.11 0.25", "In 25 (5 O) 2.81 -0.08 -0.11", "Zn 61 (4 O) 2.82 0.14 0.18", "O 148 (In2GaZn) 2.88 0.66 0.09", "Zn 66 (5 O) 3.02 -0.04 -0.12", "O 116 (In2Zn2) 3.04 -0.19 -0.13", "O 120 (In3Ga) 3.04 -0.20 0.04", "O 104 (InGaZn2) 3.24 0.62 0.30", "O 97 (In3Zn) 3.50 0.47 -0.01", "In 23 (5 O) 3.50 0.04 0.18", "O 161 (In3Zn) 3.56 0.05 0.00", "In 28 (6 O) 3.69 0.03 -0.13", "O 164 (InGaZn) 3.91 -0.16 0.08"]}, "initial-state_shifts_in_r²SCAN_of_the_cell's_96_O": {"mean_change_from_the_perfect_film_of_the_12_within_4_Å_eV": 0.0, "greatest_eV": {"here": 0.91, "at_the_same_sites_in_the_perfect_film": 1.02}, "number_over_+0.8_eV": {"here": 1, "at_the_same_sites_in_the_perfect_film": 1}}, "rough_addition_to_the_shifts_beside_the_defect_if_it_were_alone,_with_no_background_or_free_carriers,_as_a_point_charge_in_the_film's_calculated_static_permittivity_eV": -0.19, "mean_seconds_for_one_hole_on_16_vCPUs,_with_the_last_two_starting_from_r²SCAN's_orbitals": {"the start in PBEsol": 260, "r²SCAN": 554, "LAK": 610, "HSE06": 3109}, "run_times": ["r²SCAN ground state, with core levels and field gradients, in VASP, 2 runs (168 to 169 atoms): 549 to 649 s each on 16 vCPUs (AMD EPYC, Intel Xeon).", "single points with a core hole in r²SCAN, then LAK, then HSE06, in VASP, 2 runs (169 atoms): 3,736 to 5,333 s each on 16 vCPUs (Intel Xeon).", "LAK ground state, with core levels and field gradients, in VASP (169 atoms): 871 s on 16 vCPUs (AMD EPYC).", "HSE06 ground state, with core levels and field gradients, in VASP (169 atoms): 2,009 s on 16 vCPUs (AMD EPYC)."]}